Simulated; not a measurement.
{"formula": "HfTi6In", "space_group": "Amm2", "property": "magnetic moments under pressure", "method": {"name": "r²SCAN, from cells of slightly less and more volume with the shape and atoms relaxed, at 0 K", "program": "dft", "known_error": "In our tests of r²SCAN on three strongly magnetic metals, the net moment's fall with pressure was within 12% of the measured one in two of them, but three times too small in YFe₂, and in 29 crystals whose d ln m/d ln V was 1 or more, another meta-GGA found no magnetic order in half, and typically differed by a factor of two in the rest."}, "notes": ["The values leave out spin–orbit coupling.", "The remaining notes are on the crystal's structure and ground state.", "r²SCAN can give a metal moments that are too large, or that the real one lacks, and can choose the wrong order."], "caution": "Some of these results are doubtful; see the notes after them.", "structure": {"cell": {"a": 4.688, "b": 6.398, "c": 9.878}, "sites": [["Hf", "2a", 0, 0, 0], ["Ti", "2a", 0, 0, 0.4819], ["Ti", "2b", 0.5, 0, 0.8053], ["Ti", "4d", 0, 0.2204, 0.7413], ["Ti", "4e", 0.5, 0.2214, 0.5369], ["In", "2b", 0.5, 0, 0.2751]], "relaxed_in": "r²SCAN", "starting_structure": "a calculated one from the Alexandria database"}, "values": {"log_moment_slope_with_log_volume": 3.89, "hydrostatic_bulk_modulus_GPa": 102}, "ground_state": {"method": "r²SCAN", "program": "dft", "energy_above_hull_meV_per_atom": 82, "magnetic_order": "antiferromagnetic", "kind_of_order_is_decided_in_this_method": false}, "notes_on_the_results": {"notes": ["With 2% less and more volume (steps of 0.02 in ln V), and the shape and atoms relaxed, in the same magnetic order, the pressure changes by +2.11 and −1.95 GPa, which is a bulk modulus of 102 GPa. Each 1% of volume changes a by 0.31%, b by 0.39% and c by 0.29%.", "The integral of the spin density's size, which is 0.52 μB per atom, changes by −7.82% when squeezed and by +7.73% when stretched, so d ln m/d ln V is 3.89.", "Its elastic constants didn't settle whether the structure is mechanically stable, and these results are for it with its symmetry kept.", "The remaining notes are on the crystal's structure and ground state.", "The magnetic order is undecided, since the lowest states are too close to rank with confidence."]}, "run_times": {"this_property": ["r²SCAN relaxation in a fixed cell, 8 runs (8 atoms, 648 k-points, spin-polarised): from 38 s (2 steps) to 3.1 min (4 steps) on 16 vCPUs, summing to 13 min."]}}